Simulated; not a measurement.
{"formula": "Ag2SnTe3", "space_group": "Cmc2_1", "property": "refractive index and optical absorption", "method": {"name": "r²SCAN+rVV10 by independent particles, moved to HSE06's gap, without excitons, local fields, phonons or spin–orbit coupling", "program": "dft", "known_error": "In our tests on 54 crystals with direct gaps over 1.2 eV, it missed the refractive index measured below the gap by 3% on average, while Abbe numbers were about a quarter too high, and absorption near the edge was often only half the measured."}, "notes": ["The onsets share the error of HSE06's gap. In our tests on 80 compounds of Cu or Ag, HSE06 missed the measured gap by 0.35 eV on average, and was usually too narrow.", "The remaining notes are on the crystal's structure and ground state.", "The ground state's two gaps alone don't show whether spin–orbit coupling has inverted the bands.", "r²SCAN+rVV10 puts Cu's and Ag's filled d levels too high, so such a compound's gap is typically 0.6 to 1.1 eV too narrow, and can close.", "With spin–orbit coupling a gap in r²SCAN+rVV10 is usually too narrow, unless the bands are inverted, so it needn't be nearer the real one than the gap without."], "caution": "Some of these results are doubtful; see the notes after them.", "structure": {"cell": {"a": 13.549, "b": 7.816, "c": 7.472}, "sites": [["Ag", "8b", 0.1654, 0.1611, 0], ["Sn", "4a", 0, 0.3297, 0.4764], ["Te", "4a", 0, 0.3265, 0.8597], ["Te", "8b", 0.1693, 0.17, 0.369]], "relaxed_in": "r²SCAN+rVV10", "starting_structure": "a calculated one from the Open Quantum Materials Database"}, "values": {"refractive_index_at_long_wavelengths": 3.39, "electronic_permittivity": 11.5, "refractive_index_at_589_nm": 3.11, "refractive_index_at_589_nm_by_polarisation": {"along a": 3.13, "along b": 3.1, "along c": 3.1}, "birefringence_at_long_wavelengths": 0.122, "birefringence_at_589_nm": 0.025, "abbe_number": null, "onset_of_direct_absorption_at_1_per_μm_eV": 0.67, "onset_above_band_gap_eV": 0.06, "onset_of_direct_absorption_at_10_per_μm_eV": 1.38, "direct_absorption_at_589_nm_per_μm": 18, "efficiency_of_an_ideal_solar_cell_0.5_μm_thick_by_direct_absorption_percent": 18.9}, "ground_state": {"method": "r²SCAN+rVV10", "program": "dft", "energy_above_hull_meV_per_atom": 48, "magnetic_order": "none"}, "notes_on_the_results": {"notes": ["Every transition is moved up by 0.37 eV, which makes the least direct gap 0.61 eV, as in HSE06. That is also its band gap.", "The transition across r²SCAN+rVV10's least direct gap, at Γ, is allowed: its Kane energy 2|p|²/m is 1.57 eV, as a mean over polarisations (0.00 along a, 4.7 along b and 0.00 along c). Another strong transition lies only 0.06 eV higher, and isn't counted.", "Some polarisation reaches 1 per μm at 0.63 eV, and at 0.79 eV all of them do, a spread of 0.16 eV. By axis, it is first reached at 0.79 eV along a, 0.63 eV along b and 0.67 eV along c.", "Up to 8 eV, the mean ε₂, smoothed, has peaks of 8.1 at 1.6 eV, 9.6 at 3.9 eV, 9.7 at 4.6 eV and 9.1 at 5.5 eV.", "Light of 589 nm lies above the direct gap, so the index there is the real part of a complex one, which we haven't tested and which can change fast with the wavelength. The mean index doesn't rise from 656 nm to 486, where it is 3.27 and 3.03, so it has no Abbe number.", "Sunlight (AM1.5G) offers 61.7 mA/cm² above the band gap of 0.61 eV, of which a film 500 nm thick on a mirror, with no reflection at its front, absorbs 59.9. With only the radiative loss of a perfect absorber with that gap, a film's efficiency would be 18.9%. That is as uncertain as the absorption near the edge.", "The shift exceeds the gap that it corrects, so the strength of the absorption near the edge is uncertain. If p, d or f levels of Te form a band edge, spin–orbit coupling mixes them, which can shrink the spread between polarisations.", "Spin–orbit coupling, which is left out, narrows the least direct gap by 0.24 eV, and may move the onsets by as much. A solar cell's efficiency could be far from this one.", "Spin–orbit coupling may invert these bands, which would make this spectrum's edge false.", "The remaining notes are on the crystal's structure and ground state.", "Another structure of this formula, one built by analogy in space group Cc, lies 9 meV per atom below the crystal."]}, "run_times": {"this_property": ["HSE06 single point with band energies, 2 runs (12 atoms, 36 k-points, bands at 4 k-points): 74 to 78 s each on 16 vCPUs (AMD EPYC).", "HSE06 single point (12 atoms, 36 k-points): 2.4 min on 16 vCPUs (AMD EPYC).", "r²SCAN+rVV10 single point with independent-particle optics, 2 runs (12 atoms, 96 k-points): 50 s (1 k-point for the optics, 17 empty bands) and 39 min (69 empty bands) on 4 vCPUs (AMD EPYC).", "Together these used 4.0 vCPU-hours."]}}